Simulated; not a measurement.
{"formula": "BaAg2Te2", "space_group": "Pnma", "property": "surface energy and band edges", "of": {"face": "(0 0 1)", "termination": "BaTe, with Ag at 1.29 Å beneath it as cut"}, "method": {"name": "r²SCAN+rVV10 on a slab, with HSE06 for the band edges that are marked so", "program": "our DFT code", "known_error": "In our tests on ten faces, ionisation energies were on average 0.4 eV off in HSE06 and 0.8 in r²SCAN, and up to 1.1 and 1.7 too low (MgO), and seven faces' affinities 0.3 and 0.4 eV off on average, and up to 0.9 and 1.2; the surface energy is untested."}, "notes": ["The cut breaks 12.0 Ba–Te (3.46 to 3.71 Å) and 4.0 Ag–Te (2.84 Å) bonds per nm², for the two new faces together.", "The slab is bare and stoichiometric. A learned potential (PET-OMat) chose its cut and starting positions, from which r²SCAN+rVV10 relaxed it, with its middle held. A reconstruction may have been missed.", "The remaining notes are on the crystal's structure and ground state.", "r²SCAN+rVV10 puts Cu's and Ag's filled d levels too high, so such a compound's gap is typically 0.6 to 1.1 eV too narrow, and can close.", "With spin–orbit coupling a gap in r²SCAN+rVV10 is usually too narrow, so it needn't be nearer the real one than the gap without."], "caution": "The crystal's structure or ground state is in some doubt; see the notes after the results.", "values": {"surface_energy_J_per_m2": 0.67, "ionisation_energy_eV": 3.6, "electron_affinity_eV": 2.5, "ionisation_energy_hse06_eV": 3.81, "electron_affinity_hse06_eV": 2.34, "gap_at_face_eV": 1.1, "tensile_surface_stress_averaged_over_directions_N_per_m": -0.7, "outer_atoms_move_out_from_slab_middle_A": {"Te": 0.04, "Ba": -0.36}}, "structure": {"cell": {"a": 10.908, "b": 4.602, "c": 11.824}, "sites": [["Ag", "4c", 0.0566, 0.25, 0.0816], ["Ag", "4c", 0.0574, 0.25, 0.5475], ["Ba", "4c", 0.2543, 0.25, 0.8066], ["Te", "4c", 0.3149, 0.25, 0.5196], ["Te", "4c", 0.4794, 0.25, 0.1886]], "relaxed_in": "r²SCAN+rVV10", "starting_structure": "a calculated one from the Materials Project", "slab": {"atoms": 40, "thickness_A": 23.6, "surface_cell": {"a": 4.6, "b": 10.91, "gamma": 90.0}}}, "ground_state": {"method": "r²SCAN+rVV10", "program": "our DFT code", "energy_above_hull_meV_per_atom": 0, "magnetic_order": "none"}, "notes_on_the_results": {"notes": ["The values leave out spin–orbit coupling, which takes the crystal's gap from 1.10 to 0.98 eV, and can move both band edges.", "Another cut of this face gives 0.69 J/m².", "The remaining notes are on the crystal's structure and ground state.", "An estimate puts this formula's other structure higher. It rests on a stored DFT result in VASP's r²SCAN+rVV10, shifted by a fit to the scale of our DFT code's r²SCAN+rVV10. Only the shift depends on a structure that a learned potential relaxed.", "The ground state's band edges weren't searched for again with spin–orbit coupling, so its gap with that may be too wide."]}, "run_times": {"this_property": ["The learned potential PET-OMat, first guess at the structure, which DFT may not use (20 atoms): 9 s on 4 vCPUs (Intel Xeon).", "The learned potential PET-OMat, screening and relaxations of candidate slabs, 3 runs (at most 128 atoms): from 51 s (1 face) to 12 min (14 faces) on 16 vCPUs (AMD EPYC), summing to 14 min.", "Our DFT code, r²SCAN+rVV10 relaxation in a fixed cell, 10 runs (cell with vacuum): from 21 s (20 atoms, 8 k-points, 5 steps) to 2.8 min (100 atoms, 4 k-points, 7 steps) on 16 vCPUs, summing to 9.8 min.", "Our DFT code, r²SCAN+rVV10 single point (60 atoms, 4 k-points, cell with vacuum): 7 s on one H100 GPU.", "Our DFT code, r²SCAN+rVV10 single point, 8 runs (20 atoms): from 15 s (6 k-points, cell with vacuum) to 55 s (28 k-points) on 4 vCPUs, summing to 4.0 min.", "Our DFT code, r²SCAN+rVV10 single point, 10 runs: from 7 s (20 atoms, 63 k-points) to 75 s (100 atoms, 4 k-points, cell with vacuum) on 16 vCPUs, summing to 5.7 min.", "Our DFT code, r²SCAN+rVV10 single point with band energies, 5 runs (cell with vacuum): from 44 s (40 atoms, 21 k-points, bands at 18 k-points) to 5.3 min (100 atoms, 4 k-points, bands at 12 k-points) on 16 vCPUs, summing to 12 min.", "Our DFT code, r²SCAN+rVV10 single point with band energies, 2 runs (20 atoms, bands at 1 k-point): 17 s (12 k-points) and 23 s (32 k-points) on 4 vCPUs (AMD EPYC).", "Our DFT code, HSE06 single point (20 atoms, 32 k-points): 24 s on 32 vCPUs (AMD EPYC).", "Our DFT code, HSE06 single point, 5 runs (cell with vacuum): from 48 s (20 atoms, 6 k-points) to 3.3 min (60 atoms, 2 k-points) on 16 vCPUs, summing to 9.0 min.", "Together these used 14 vCPU-hours and 7 s of an H100.", "These runs were for 5 cuts of its faces together."]}}